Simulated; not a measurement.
{"formula": "LaMgAgAl", "space_group": "F-43m", "property": "optical response and colour of a metal", "method": {"name": "r²SCAN", "program": "dft", "known_error": "In our tests on 21 metals, its reflectance near 633 nm missed the measured one by 4 percentage points in the median, but by 19 to 28 in copper, TiN and AuAl₂, and in an earlier test by 38 in VN."}, "notes": ["The spectrum is that of independent particles, without local fields or spin–orbit coupling. The free electrons' damping isn't calculated, but taken as 0.1 eV. The transitions between bands are smeared by 0.1 eV, and their lifetimes, which would smooth peaks and dips, are left out.", "A reflectance is a flat surface's at normal incidence, and the colour is that of its mirror reflection in daylight. They and ε are means over polarisations. The film is free-standing and has that mean ε, and the sunlight is AM1.5G. The sphere is far smaller than the wavelength, and a value for a range is a mean over photon energy.", "r²SCAN puts the filled d bands of Ag too high, so any transitions from them begin too low, in a true metal by some tenths of an eV. r²SCAN misplaces the f levels of La, so the transitions from or to them are unreliable.", "The lowest plasmon is taken as the first energy at which ε₁ rises through zero with an ε₂ under 2, or under 5 if that zero is sharp. The strongest peak of energy loss can lie far higher. Over 8 eV ε₁ often grazes zero, so the plasmon can be many eV wide, and another zero could have counted. Its energy hasn't been tested against measurement."], "structure": {"cell": {"a": 7.204}, "sites": [["La", "4a", 0, 0, 0], ["Mg", "4b", 0.5, 0.5, 0.5], ["Ag", "4c", 0.25, 0.25, 0.25], ["Al", "4d", 0.75, 0.75, 0.75]], "relaxed_in": "r²SCAN", "starting_structure": "a calculated one from the Alexandria database"}, "values": {"unscreened_plasma_energy_of_free_electrons_eV": 4.68, "lowest_plasmon_eV": 12.14, "interband_onset_eV": 0.32, "reflectance_percent": {"450 nm": 60, "550 nm": 60, "633 nm": 57, "650 nm": 57}, "permittivity_at_633_nm": {"ε1": 1.0, "ε2": 26}, "interband_ε2": {"0.5 eV": 3.9, "0.75 eV": 12, "1 eV": 22, "1.25 eV": 26, "1.5 eV": 18, "2 eV": 26, "3 eV": 12, "5 eV": 6.2}, "colour_CIELAB": {"L*": 81, "a*": 0, "b*": -1, "C*": 1}, "sunlight_absorbed_by_an_opaque_piece_percent": 42, "daylight_through_a_10_nm_film_percent": 19, "absorption_of_a_small_sphere_in_water_um2_per_um3": {"400 to 700 nm": 14, "700 to 1350 nm": 5.3}, "mean_interband_ε2_from_800_to_2500_nm": 18}, "ground_state": {"method": "r²SCAN", "program": "dft", "energy_above_hull_meV_per_atom": 76, "magnetic_order": "none"}, "notes_on_the_results": {"notes": ["The mean ε₁ first rises through zero at 0.81 eV, but with an ε₂ of 18 that is too damped to count as a plasmon. The lowest zero that is sharp, or has little loss, is the plasmon at 12.14 eV.", "Up to 8 eV, the mean ε₂ of the transitions between bands has local peaks of 27 at 1.2 eV, 27 at 1.9 eV, 7.3 at 4.4 eV and 4.1 at 7.5 eV. It first reaches 1 at 0.32 eV. A clear window, in which it stays under 1 just above the plasmon, is looked for only where the plasmon lies under 5 eV.", "Between 0.5 and 5 eV, a small sphere of it in water absorbs with its most prominent peak at 3.86 eV, where its cross-section for each volume is 82 μm² per μm³ and ε is −2.4 + 4.8i. The sphere's plasmon needs ε₁ near −3.5 and a small ε₂."]}, "run_times": {"this_property": ["r²SCAN single point with independent-particle optics (4 atoms, 9×9×9 k-mesh, 61 bands, k·p interpolation between the k-points): 33 s on 4 vCPUs (AMD EPYC)."]}}